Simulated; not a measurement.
{"formula": "Rb2CuRhCl6", "space_group": "Fm-3m", "property": "band gap", "method": {"name": "HSE06, without phonons or spin–orbit coupling, but for the values that name the coupling", "program": "dft", "known_error": "In our tests on 13 compounds of Ru, Rh or Os without moments, to which it gave under 2.3 eV, HSE06's gap was always wider than the measured one, by 0.35 eV on average."}, "notes": ["The remaining notes are on the crystal's structure and ground state.", "r²SCAN binds monovalent Cu in halides too weakly against divalent Cu and the metal, by 0.3 to 0.5 eV for each Cu atom in our tests against measurement. So it makes the real CuCl, CuBr and CuI unstable, and halides with less Cu too stable."], "structure": {"cell": {"a": 9.756}, "sites": [["Rb", "8c", 0.25, 0.25, 0.25], ["Cu", "4a", 0, 0, 0], ["Rh", "4b", 0.5, 0.5, 0.5], ["Cl", "24e", 0.2544, 0, 0]], "relaxed_in": "r²SCAN", "starting_structure": "a calculated one from the Alexandria database"}, "values": {"band_gap_eV": 1.47, "gap_type": "indirect", "valence_top_at": "L", "conduction_bottom_at": "X", "least_direct_gap_eV": 2.05, "least_direct_gap_at": "X", "band_gap_with_spin_orbit_eV": 1.46}, "ground_state": {"method": "r²SCAN", "program": "dft", "energy_above_hull_meV_per_atom": 16, "band_gap_eV": 0.58, "magnetic_order": "none"}, "notes_on_the_results": {"notes": ["The gap with spin–orbit coupling is HSE06's, less the 0.01 eV that the coupling takes from the gap in r²SCAN on this structure."]}, "run_times": {"this_property": ["HSE06 single point (10 atoms, 4×4×4 k-mesh): 10 s on 16 vCPUs (AMD EPYC).", "r²SCAN+SOC single point with band energies (10 atoms, 4×4×4 k-mesh, with a search for the band edges over many further k-points): 8 s on 16 vCPUs (AMD EPYC).", "Together these used 4.8 vCPU-minutes.", "Of these, the runs added for a study of the band edges with spin–orbit coupling (methods run: r²SCAN+SOC) used 2.1 vCPU-minutes.", "A calculation may also rest on runs that weren't added for it."]}}